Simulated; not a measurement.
{"material": "P2₁/c MoO₂(10-1) on Pnma PtSi(011)", "family": "joints between two conductors", "design": {"substrate": "PtSi", "film": "MoO2", "fit": 1}, "method": "One abrupt interface between two stoichiometric slabs in vacuum, at 0 K, with the film strained to the substrate. Indices are on the axes of each space group's standard setting. Each crystal was relaxed beforehand in r²SCAN+rVV10 in VASP. The learned potential PET-MAD ranked its faces and endings, and with D3 chose the arrangement, and but for magnetic metals and some other magnets set the film's thinning and inner displacements and each slab's far face, which DFT holds as they are. r²SCAN+rVV10 in our DFT code (PAW, 480 eV, dipole correction) relaxed up to 6 Å on each side of the interface, and the same atoms of each slab alone, for up to three pairs of endings. The values are those of the pair with the highest work of separation less the cost of its two cuts, which is the potential's less what the bare slabs gain in DFT.", "check_against_measurements": {"summary": "The works were compared with published values for 30 pairs. The 6 pairs of solid elements, whose values rest on estimated surface energies, were 0.27 J/m² off (root mean square), but the 24 of a metal on a carbide, nitride or boride, mostly measured as liquid drops and then raised by 28% (the median by which the solid metals' calculated surface energies exceed their liquids' measured surface tensions), were 1.3 J/m² too high on average, and their differences hardly beat predicting none (1.15 against 1.26 J/m²). The work functions of 41 faces, nearly all of elements, were 0.31 eV off, and 0.11 eV too low on average. Works between other compounds, and the distance, are unchecked. About a fifth of the library was added after this comparison: most of its magnets, ordered alloys and semimetals, every crystal of over 24 atoms, and those with Pr, Nd or a noble gas.", "properties": {"work of separation": {"bar": "missed, with an error in a change of 1.18 J/m², against a bar of 0.45 and 1.44 for predicting no change", "least_change_taken_as_resolved": "1.45 J/m²"}, "contact potential": {"bar": "missed, with an error in a change of 0.41 eV, against a bar of 0.30 and 0.82 for predicting no change", "least_change_taken_as_resolved": "0.45 eV"}}}, "warnings": ["MoO₂ is taken to have no magnetic order, and so has no spin here, whether or not r²SCAN would give it a moment.", "Nothing tests how far the two crystals would react in time, or whether this interface could be grown. Other faces, endings or oxygen contents can give very different values."], "substrate": {"formula": "PtSi", "space_group": "Pnma", "lattice_lengths_A": [5.611, 3.606, 5.932], "face": "(011)", "cells_in_the_ending": 1, "outer_planes_before_relaxing": "Si₂, Pt₂ at 0.9 Å, Pt₂ at 1.2 Å, Si₂ at 2.1 Å", "on_the_relaxed_bare_face": "each element's outermost atom lies at a depth of 0.0 Å for Si and 1.0 Å for Pt", "bare_work_function_eV": 5.02}, "film": {"formula": "MoO2", "space_group": "P2_1/c", "lattice_lengths_A": [5.534, 4.865, 5.636], "face": "(10-1)", "cells_in_the_ending": 1, "outer_planes_before_relaxing": "O₂, Mo₂ at 1.1 Å, O₂ at 2.2 Å, O₂ at 2.5 Å (the cut goes through a plane of O₃, and leaves it partly filled, with O₂)", "on_the_relaxed_bare_face": "each element's outermost atom lies at a depth of 0.0 Å for O and 1.2 Å for Mo", "note": "The lattice lengths are the unstrained crystal's, and the bare levels the strained film's.", "bare_work_function_eV": 4.81}, "fit": "3 cells of MoO₂(10-1) on 2 of PtSi(011), with [101] along [100], in 77.9 Å² and 154 atoms; the film is strained by +0.8% and −4.9% in the plane and +3.1% along its normal", "values": {"work_of_separation_J_per_m2": 1.6, "shortest_distance_across_A": 1.65, "contact_potential_eV": -0.21}, "standard_errors": {}, "definitions": {"work_of_separation_J_per_m2": "The energy to part the interface into two relaxed slabs, with the film still strained.", "shortest_distance_across_A": "The shortest distance between an atom of the substrate and one of the film.", "contact_potential_eV": "The film's work function less the substrate's, on the bare faces that join."}, "search": ["the learned potential PET-MAD, with D3's dispersion, relaxed 32 placings, and has a work of separation of 1.29 J/m² for this one", "PtSi ends, before relaxing and in one cell of its face, in Si₂, Pt₂ at 0.9 Å, Pt₂ at 1.2 Å, Si₂ at 2.1 Å", "MoO₂ ends, before relaxing and in one cell of its face, in O₂, Mo₂ at 1.1 Å, O₂ at 2.2 Å, O₂ at 2.5 Å (the cut goes through a plane of O₃, and leaves it partly filled, with O₂)"], "other_endings": [], "bonding": "shortest distance across 1.65 Å (O–Si, the film's atom first); contacts within 1.17 times their covalent radii and 0.7 Å of both atoms' shortest: O–Si 5.1 per nm² at 1.65–1.78 Å, Mo–Si 1.3 per nm² at 2.67 Å, Mo–Pt 3.9 per nm² at 3.05–3.29 Å", "structure": {"cell_A": [[5.611, 0.0, 0.0], [0.0, 13.884, 0.0], [0.0, 0.0, 38.4]], "symbols": "Si Si Pt Pt Pt Pt Si Si Si Si Pt Pt Pt Pt Si Si Si Si Pt Pt Pt Pt Si Si Si Si Pt Pt Pt Pt Si Si Si Si Pt Pt Pt Pt Si Si Si Si Pt Pt Pt Pt Si Si Si Si Pt Pt Pt Pt Si Si Si Si Pt Pt Pt Pt Si Si O O Mo Mo O O O O Mo Mo O O O O Mo Mo O O O O Mo Mo O O O O Mo Mo O O O O Mo Mo O O O O Mo Mo O O O O Mo Mo O O O O Mo Mo O O O O Mo Mo O O O O Mo Mo O O O O Mo Mo O O O O Mo Mo O O O O Mo Mo O O O O Mo Mo O O", "substrate_atoms": 64, "positions_from_the_learned_potential_A": [[4.64, 3.05, 6.89], [3.78, 6.52, 6.9], [2.8, 1.65, 7.7], [5.61, 5.12, 7.71], [2.85, 4.51, 7.94], [5.57, 1.03, 7.94], [1.01, 3.09, 8.67], [1.79, 6.56, 8.67], [4.58, 4.79, 9.82], [3.84, 1.32, 9.82], [2.81, 3.37, 10.69], [5.61, 6.84, 10.69], [2.78, 6.26, 10.95], [0.02, 2.78, 10.96], [0.99, 4.84, 11.83], [1.81, 1.37, 11.83], [4.6, 6.57, 12.9], [3.8, 3.14, 12.89], [2.83, 5.2, 13.86], [5.59, 1.7, 13.74], [2.8, 1.12, 13.96], [0.0, 4.59, 13.97], [1.03, 6.61, 14.97], [1.78, 3.17, 14.83], [4.65, 1.39, 16.02], [3.84, 4.8, 16.1], [2.73, 13.85, 16.61], [0.11, 3.47, 16.63], [2.84, 2.71, 16.91], [0.17, 6.37, 17.21], [1.0, 1.43, 17.92], [1.77, 4.68, 18.01], [4.64, 9.99, 6.89], [3.78, 13.47, 6.9], [2.8, 8.59, 7.7], [5.61, 12.06, 7.71], [2.85, 11.45, 7.94], [5.57, 7.98, 7.94], [1.01, 10.03, 8.67], [1.79, 13.5, 8.67], [4.58, 11.73, 9.82], [3.84, 8.26, 9.82], [2.81, 10.31, 10.69], [5.61, 13.78, 10.69], [2.78, 13.2, 10.95], [0.02, 9.73, 10.96], [0.99, 11.78, 11.83], [1.81, 8.31, 11.83], [4.59, 13.52, 12.88], [3.81, 10.01, 12.89], [2.8, 12.09, 13.73], [5.59, 8.6, 13.75], [2.79, 8.05, 14.09], [5.59, 11.51, 13.99], [1.0, 13.59, 14.83], [1.75, 10.09, 14.83], [4.58, 8.22, 16.04], [3.85, 11.78, 15.95], [2.95, 6.68, 17.16], [0.1, 10.36, 16.74], [2.87, 9.77, 16.87], [5.56, 13.24, 16.93], [0.65, 8.54, 18.16], [1.84, 11.87, 17.59], [4.44, 2.42, 31.51], [1.74, 1.76, 31.09], [0.21, 2.47, 30.21], [3.22, 2.42, 30.04], [1.73, 3.57, 29.35], [4.58, 3.6, 29.13], [0.31, 1.27, 28.76], [3.22, 1.16, 28.64], [1.6, 4.78, 27.72], [4.73, 0.2, 27.59], [3.14, 3.81, 26.75], [0.42, 3.71, 26.58], [1.77, 1.41, 26.29], [4.63, 1.51, 26.12], [3.05, 2.51, 25.26], [0.57, 2.43, 25.09], [4.6, 3.48, 24.27], [1.86, 3.59, 24.1], [3.2, 1.29, 23.73], [0.48, 1.18, 23.56], [4.49, 4.74, 22.77], [2.01, 0.24, 22.56], [0.43, 3.76, 21.81], [3.3, 3.62, 21.66], [4.64, 1.34, 21.13], [1.9, 1.46, 20.99], [0.25, 2.61, 20.21], [3.44, 2.56, 20.09], [1.84, 3.88, 19.46], [4.69, 3.77, 19.25], [4.44, 11.68, 31.51], [1.74, 11.02, 31.09], [0.21, 11.72, 30.21], [3.22, 11.67, 30.04], [1.73, 12.83, 29.35], [4.58, 12.85, 29.13], [0.31, 10.52, 28.76], [3.22, 10.42, 28.64], [1.6, 0.15, 27.72], [4.73, 9.46, 27.59], [3.14, 13.07, 26.75], [0.42, 12.96, 26.58], [1.77, 10.67, 26.29], [4.63, 10.76, 26.12], [3.05, 11.77, 25.26], [0.57, 11.69, 25.09], [4.6, 12.73, 24.24], [1.85, 12.83, 24.06], [3.2, 10.48, 23.78], [0.5, 10.37, 23.64], [4.49, 0.16, 22.73], [2.02, 9.4, 22.63], [0.42, 13.04, 21.75], [3.3, 12.93, 21.58], [4.74, 10.61, 21.42], [1.93, 10.61, 21.06], [0.36, 11.74, 20.42], [3.55, 11.63, 20.25], [1.91, 12.27, 19.19], [4.84, 12.6, 19.12], [4.44, 7.05, 31.51], [1.74, 6.39, 31.09], [0.21, 7.1, 30.21], [3.22, 7.04, 30.04], [1.73, 8.2, 29.35], [4.58, 8.22, 29.13], [0.31, 5.89, 28.76], [3.22, 5.79, 28.64], [1.6, 9.41, 27.72], [4.73, 4.83, 27.59], [3.14, 8.44, 26.75], [0.42, 8.34, 26.58], [1.77, 6.04, 26.29], [4.63, 6.13, 26.12], [3.05, 7.14, 25.26], [0.57, 7.06, 25.09], [4.6, 8.08, 24.31], [1.86, 8.18, 24.1], [3.21, 5.9, 23.74], [0.47, 5.8, 23.57], [4.51, 9.32, 22.83], [2.01, 4.83, 22.59], [0.41, 8.33, 21.86], [3.34, 8.29, 21.6], [4.64, 5.92, 21.17], [1.97, 6.07, 20.99], [0.34, 7.13, 20.35], [3.53, 7.17, 20.06], [1.8, 8.29, 19.37], [4.96, 8.58, 19.33]], "relaxed_positions_A": [[4.64, 3.05, 6.89], [3.78, 6.52, 6.9], [2.8, 1.65, 7.7], [5.61, 5.12, 7.71], [2.85, 4.51, 7.94], [5.57, 1.03, 7.94], [1.01, 3.09, 8.67], [1.79, 6.56, 8.67], [4.58, 4.79, 9.82], [3.84, 1.32, 9.82], [2.81, 3.37, 10.69], [5.61, 6.84, 10.69], [2.78, 6.26, 10.95], [0.02, 2.78, 10.96], [0.99, 4.84, 11.83], [1.81, 1.37, 11.83], [4.59, 6.6, 12.91], [3.82, 3.17, 12.9], [2.85, 5.21, 13.88], [5.59, 1.72, 13.74], [2.8, 1.15, 13.97], [0.02, 4.64, 13.98], [1.04, 6.65, 14.99], [1.78, 3.19, 14.85], [4.64, 1.42, 16.02], [3.84, 4.85, 16.16], [2.74, 13.88, 16.63], [0.12, 3.48, 16.63], [2.85, 2.74, 16.92], [0.15, 6.34, 17.2], [0.99, 1.49, 17.92], [1.76, 4.7, 18.03], [4.64, 9.99, 6.89], [3.78, 13.47, 6.9], [2.8, 8.59, 7.7], [5.61, 12.06, 7.71], [2.85, 11.45, 7.94], [5.57, 7.98, 7.94], [1.01, 10.03, 8.67], [1.79, 13.5, 8.67], [4.58, 11.73, 9.82], [3.84, 8.26, 9.82], [2.81, 10.31, 10.69], [5.61, 13.78, 10.69], [2.78, 13.2, 10.95], [0.02, 9.73, 10.96], [0.99, 11.78, 11.83], [1.81, 8.31, 11.83], [4.58, 13.54, 12.89], [3.79, 10.04, 12.9], [2.8, 12.1, 13.76], [5.58, 8.65, 13.76], [2.79, 8.05, 14.1], [5.6, 11.53, 14.0], [1.01, 13.6, 14.84], [1.74, 10.09, 14.85], [4.59, 8.23, 16.08], [3.84, 11.79, 16.0], [2.9, 6.76, 17.12], [0.07, 10.36, 16.78], [2.82, 9.76, 16.93], [5.56, 13.29, 16.93], [0.72, 8.49, 18.14], [1.82, 11.89, 17.57], [4.42, 2.42, 31.52], [1.72, 1.76, 31.11], [0.18, 2.47, 30.22], [3.2, 2.42, 30.05], [1.71, 3.57, 29.36], [4.55, 3.6, 29.15], [0.28, 1.27, 28.78], [3.19, 1.16, 28.66], [1.58, 4.78, 27.73], [4.7, 0.2, 27.6], [3.11, 3.81, 26.76], [0.4, 3.71, 26.59], [1.75, 1.42, 26.3], [4.61, 1.51, 26.13], [3.03, 2.52, 25.27], [0.55, 2.43, 25.1], [4.56, 3.47, 24.28], [1.84, 3.59, 24.12], [3.18, 1.27, 23.74], [0.46, 1.16, 23.58], [4.49, 4.73, 22.78], [1.99, 0.23, 22.57], [0.42, 3.76, 21.85], [3.29, 3.61, 21.68], [4.63, 1.34, 21.18], [1.88, 1.45, 21.01], [0.23, 2.62, 20.22], [3.44, 2.55, 20.1], [1.83, 3.9, 19.48], [4.68, 3.8, 19.3], [4.42, 11.68, 31.52], [1.72, 11.02, 31.11], [0.18, 11.73, 30.22], [3.2, 11.67, 30.05], [1.71, 12.83, 29.36], [4.55, 12.85, 29.15], [0.28, 10.52, 28.78], [3.19, 10.42, 28.66], [1.58, 0.15, 27.73], [4.7, 9.46, 27.6], [3.11, 13.07, 26.76], [0.4, 12.96, 26.59], [1.75, 10.67, 26.3], [4.61, 10.76, 26.13], [3.03, 11.77, 25.27], [0.55, 11.69, 25.1], [4.57, 12.72, 24.24], [1.84, 12.83, 24.08], [3.19, 10.48, 23.81], [0.49, 10.36, 23.66], [4.47, 0.16, 22.73], [2.02, 9.41, 22.63], [0.4, 13.02, 21.79], [3.28, 12.93, 21.57], [4.72, 10.62, 21.42], [1.94, 10.65, 21.09], [0.35, 11.77, 20.4], [3.57, 11.64, 20.23], [1.91, 12.28, 19.17], [4.83, 12.7, 19.14], [4.42, 7.05, 31.52], [1.72, 6.39, 31.11], [0.18, 7.1, 30.22], [3.2, 7.05, 30.05], [1.71, 8.2, 29.36], [4.55, 8.23, 29.15], [0.28, 5.9, 28.78], [3.19, 5.79, 28.66], [1.58, 9.41, 27.73], [4.7, 4.83, 27.6], [3.11, 8.44, 26.76], [0.4, 8.34, 26.59], [1.75, 6.04, 26.3], [4.61, 6.14, 26.13], [3.03, 7.14, 25.27], [0.55, 7.06, 25.1], [4.57, 8.08, 24.3], [1.84, 8.18, 24.11], [3.2, 5.89, 23.76], [0.46, 5.78, 23.59], [4.49, 9.34, 22.83], [2.01, 4.83, 22.59], [0.41, 8.35, 21.87], [3.32, 8.29, 21.63], [4.63, 5.94, 21.19], [1.96, 6.09, 21.06], [0.33, 7.15, 20.39], [3.54, 7.17, 20.08], [1.79, 8.25, 19.44], [4.98, 8.54, 19.29]], "largest_force_eV_per_A": 0.074}, "run_times": ["structure search with the learned potential PET-MAD and D3 (154 atoms): 318 s on 16 vCPUs (AMD EPYC).", "r²SCAN+rVV10 relaxation of a slab in our DFT code, 3 runs (64 to 154 atoms): 67 to 1,044 s each on 16 vCPUs (AMD EPYC, Intel Xeon).", "r²SCAN+rVV10 single point of a slab in our DFT code, 3 runs (64 to 154 atoms): 32 to 316 s each on 16 vCPUs (AMD EPYC, Intel Xeon)."]}